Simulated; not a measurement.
{"formula": "PrSbO4", "space_group": "P2_1/c", "property": "relaxed structure and formation energy", "method": {"name": "r²SCAN", "program": "our DFT code", "known_error": "On compounds of trivalent lanthanides with 4f in the core in our tests, it missed measured volumes by 1.5% and five formation enthalpies by 0.1 eV per atom on average. Its competing phases and elements may have used any of our builds. Put on one zero, their energies agreed within 0.13 meV per atom in nine of ten, but about one magnetic run in fifty ended in another state."}, "notes": ["The values with spin–orbit coupling rest on a further run, with no atom moved. All the others leave it out.", "The hull is built from a list of measured and predicted phases of these elements, in the same method. Most of those were relaxed by a learned potential and then loosely by DFT, which in a few left the potential's cell as it was.", "A label such as O1 counts that element's sites, in the structure's order.", "The formation energy is relative to double hcp Pr, rhombohedral Sb and O₂ molecules.", "The relaxed crystal is itself among the listed phases, one from the Materials Project.", "Pr is calculated as trivalent, with its 4f electrons held in the core, so their moment and levels are left out. Its PAW file is pslibrary's, regenerated with an added f projector that was set by agreement with VASP.", "Holding 4f in the core leaves false steps in formation energy from one lanthanide to the next. In our tests against measurement, and relative to La₂O₃, the sesquioxides in plain r²SCAN are bound too weakly by 0.4 eV for each Pr, 0.25 for Nd and 0.1 for Sm, and too strongly by up to 0.1 for Tb to Er and 0.2 for Tm. Gd's and Lu's, with 4f in the valence, are 0.15 and 0.2 too weak on that scale. The steps are smaller in alloys. The energy above the hull mostly cancels these steps. A frozen 4f shell overstates the lanthanides' contraction. In our r²SCAN tests against measured cells, insulators' volumes were typically 2% too large with Pr or Nd and 1 to 2% too small with Dy to Tm, against 0.5% too large with Y, La or Lu. Pr's filled 4f level can really lie above the anions' bands, and narrow the gap greatly. Pr₂O₃'s measured optical gap is 3.9 eV (quoted by Boust et al., arXiv:2110.00400), while in our test HSE06 gave 5.3 with Pr's 4f shell frozen.", "The gap in r²SCAN is usually too narrow, unless a real 4f level lies inside it.", "Its values with spin–orbit coupling are our DFT code's without it, plus the changes that VASP finds in r²SCAN, since our DFT code can't add it with our PAW files that hold 4f electrons in the core."], "structure": {"cell": {"a": 5.361, "b": 5.067, "c": 13.429, "beta": 108.49}, "sites": [["Pr", "4e", 0.152, 0.1868, 0.1629], ["Sb", "4e", 0.4158, 0.2479, 0.4296], ["O", "4e", 0.0804, 0.1246, 0.3338], ["O", "4e", 0.2544, 0.5633, 0.476], ["O", "4e", 0.3655, 0.0728, 0.558], ["O", "4e", 0.4838, 0.0995, 0.8097]], "relaxed_in": "r²SCAN", "before_relaxation": {"source": "a calculated one from the Materials Project", "space_group": "P2_1/c", "cell": {"a": 5.349, "b": 5.062, "c": 13.432, "beta": 108.55}, "sites": [["Pr", "4e", 0.1523, 0.1879, 0.1632], ["Sb", "4e", 0.4161, 0.2479, 0.4297], ["O", "4e", 0.0793, 0.1248, 0.3336], ["O", "4e", 0.254, 0.5642, 0.4756], ["O", "4e", 0.3652, 0.0735, 0.558], ["O", "4e", 0.4849, 0.0996, 0.8096]]}}, "values": {"formation_energy_eV_per_atom": -2.521, "energy_above_hull_meV_per_atom": 8, "band_gap_eV": 3.91, "gap_is_direct": false, "least_direct_gap_eV": 3.92, "density_g_per_cm3": 6.27, "volume_Å3_per_atom": 14.41, "magnetic_order_without_4f_moments": "none", "formation_energy_with_spin_orbit_eV_per_atom": -2.511, "band_gap_with_spin_orbit_eV": 3.9, "least_direct_gap_with_spin_orbit_eV": 3.9, "dimensions_of_bonding": 3, "is_polar": false, "nearest_neighbours_Å": {"Sb–O": 1.92, "Pr–O": 2.37}, "neighbours": {"Pr": "8 O (6 at 2.37 to 2.55 and 2 at 3.01 to 3.12 Å)", "Sb": "6 O at 1.92 to 2.06 Å [SbO₆ octahedron, angles 79 to 101°]", "O1": "1 Sb at 1.95 Å and 3 Pr (1 at 2.46, 1 at 2.55 and 1 at 3.12 Å)", "O2": "2 Sb at 2.01 and 2.06 Å (101° apart) and 2 Pr at 2.46 and 3.01 Å", "O3": "2 Sb at 1.98 and 2.03 Å (101° apart) and 1 Pr at 2.41 Å", "O4": "1 Sb at 1.92 Å and 2 Pr at 2.37 and 2.45 Å"}, "shortest_distances_of_other_pairs_Å": {"Sb–Sb": 3.1, "Pr–Sb": 3.42}, "lowest_mixture_of_other_formulas": [{"formula": "PrSb3O9", "space_group": "Cmcm", "share_of_atoms": 0.542, "formation_energy_eV_per_atom": -1.979, "structure_is_by_analogy": true}, {"formula": "Pr3SbO7", "space_group": "Cmcm", "share_of_atoms": 0.458, "formation_energy_eV_per_atom": -3.061, "structure_is_from": "the Materials Project"}], "energy_above_that_mixture_meV_per_atom": -46}, "notes_on_the_results": {"notes": ["DFT reaches this structure both by itself and after a learned potential has taken the relaxation's first steps. No distortion of lower symmetry was looked for, except any that an order of spins or orbitals brings, so the crystal may be unstable against one.", "Through its 8 O, Pr shares edges with 3 Pr and 4 Sb, and corners with 4 Pr and 3 Sb. Through its 6 O, Sb shares edges with 4 Pr and 2 Sb, and corners with 3 Pr.", "The crystal lies 8 meV per atom above another structure of this formula, one from the Materials Project in space group P2_1/c too but with its atoms arranged differently. That structure has a formation energy of −2.529 eV per atom and 13.5 Å³ per atom, and is listed with 24 atoms in its primitive cell. On its own mesh of k-points, that structure's gap is 3.1 eV in r²SCAN.", "No moments survive from a start with parallel spins.", "The band gap is indirect, from a point near k = (0.08, 0, −0.17) to Γ. At their nearest, the two edges' k-points lie 0.11 Å⁻¹ apart. The least direct gap lies at Γ. Here k is in the reciprocal axes of the conventional cell.", "In VASP's r²SCAN, the gap with spin–orbit coupling is 3.89 eV, against 3.90 eV without it."]}, "run_times": {"relaxation_and_ground_state": ["The learned potential PET-OMat, first guess at the structure, which DFT may not use (24 atoms): 10 s on 4 vCPUs (Intel Xeon).", "Our DFT code, r²SCAN single point, 3 runs (24 atoms): from 7 s (32 k-points, spin-polarised) to 14 s (120 k-points) on 16 vCPUs (AMD EPYC), summing to 31 s.", "Our DFT code, r²SCAN relaxation, 2 runs (24 atoms): 14 s (18 k-points, 5 steps) and 24 s (32 k-points, 7 steps) on 16 vCPUs.", "Our DFT code, r²SCAN single point with band energies, 2 runs (24 atoms, 32 k-points): 10 s (bands at 30 k-points) and 12 s (bands at 71 k-points) on 16 vCPUs (AMD EPYC).", "Our DFT code, r²SCAN single point with band energies (24 atoms, 32 k-points, bands at 10 k-points): 24 s on 4 vCPUs (AMD EPYC)."]}}